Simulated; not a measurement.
{"formula": "TiVNi6", "space_group": "P-6m2", "property": "Bader charges", "method": {"name": "r²SCAN, with Bader's analysis of the density", "program": "our DFT code", "known_error": "In our tests on over 100 crystals, our DFT code's and VASP's mean charges of an element differed by 0.01 e in the median, and by about 0.3 e at most, in perchlorates, where our DFT code's match a calculation with all the electrons."}, "notes": ["A Bader charge is not an oxidation state: in a salt it's usually smaller, and in an alloy it also counts how the atoms share the space.", "Our own script averages the atoms' charges, and gives any maximum of the density on a bond between two like atoms of a non-metal or metalloid to those atoms.", "Electrons between the atoms, as in an electride, count as an atom's unless the density has a maximum there.", "The remaining notes are on the crystal's structure and ground state.", "r²SCAN can give a metal moments that are too large, or that the real one lacks, and can choose the wrong order."], "structure": {"cell": {"a": 4.998, "c": 4.119}, "sites": [["Ti", "1a", 0, 0, 0], ["V", "1d", "1/3", "2/3", 0.5], ["Ni", "3j", 0.5012, 0.4988, 0], ["Ni", "3k", 0.8289, 0.1711, 0.5]], "relaxed_in": "r²SCAN", "starting_structure": "a calculated one from the Alexandria database"}, "values": {"mean_charges_e": {"Ti": 1.46, "V": 1.17, "Ni": -0.44}, "mean_basin_volumes_Å3": {"Ti": 8.7, "V": 9.3, "Ni": 11.9}}, "ground_state": {"method": "r²SCAN", "program": "our DFT code", "energy_above_hull_meV_per_atom": 20, "magnetic_order": "ferromagnetic"}, "run_times": {"this_property": ["Our DFT code, r²SCAN single point with Bader charges (8 atoms, 1,200 k-points, spin-polarised): 3.0 min on 4 vCPUs (AMD EPYC)."]}}